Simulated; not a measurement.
{"formula": "Ba2ZnSb2", "space_group": "Ibam", "property": "electronic permittivity and Born charges", "method": {"name": "HSE06 perturbation theory, with the ions held, on the structure from r²SCAN+rVV10", "program": "dft", "known_error": "In our tests of HSE06 on 19 crystals without moments, the electronic permittivity was typically 2% from the measured one, and at worst 35% too low."}, "notes": ["The structure's stability wasn't tested in HSE06.", "The values leave out spin–orbit coupling.", "The remaining notes are on the crystal's structure and ground state.", "Without spin–orbit coupling, a narrow gap in r²SCAN+rVV10 of a compound of Sb, Te, Hg or Tl can be too wide as well as too narrow.", "With spin–orbit coupling a gap in r²SCAN+rVV10 is usually too narrow, so it needn't be nearer the real one than the gap without."], "caution": "Some of these results are doubtful; see the notes after them.", "structure": {"cell": {"a": 7.197, "b": 14.161, "c": 6.967}, "sites": [["Ba", "8j", 0.2038, 0.3632, 0], ["Zn", "4a", 0, 0, 0.25], ["Sb", "8j", 0.2054, 0.1104, 0]], "relaxed_in": "r²SCAN+rVV10", "starting_structure": "a measured one from the Crystallography Open Database"}, "values": {"electronic_permittivity": null, "refractive_index": null, "principal_refractive_indices": null, "birefringence": null, "reflectance_below_the_gap": null, "electronic_polarisability_Å3_per_formula_unit": null, "electronic_permittivity_tensor": null, "born_charges_e": null}, "ground_state": {"method": "r²SCAN+rVV10", "program": "dft", "energy_above_hull_meV_per_atom": 0, "magnetic_order": "none"}, "notes_on_the_results": {"notes": ["The numbers that follow are only as calculated, and are too unsure to count as results. The response to a field didn't converge with the k-points of our usual mesh, and no finer one was run.", "Electronic permittivity ε∞, with the ions held: 8.60 along a, 8.67 along b and 10.39 along c, with a mean of 9.22. Well below the gap and above the vibrations, the mean gives a refractive index of 3.037, and the birefringence is 0.291.", "Born charges in e, as means over directions: Ba +2.58 (principal values +2.16, +2.67 and +2.91), Zn +1.69 (principal values +1.19, +1.30 and +2.57), Sb −3.43 (principal values −3.95, −3.73 and −2.59).", "Where the gap without exact exchange is narrow or closed, as it is here, HSE06's electronic permittivity can be far off."]}, "run_times": {"this_property": ["HSE06 single point (10 atoms, 32 k-points): 1.8 min on 16 vCPUs (Intel Xeon).", "HSE06 DFPT permittivity and Born charges with their ground state (10 atoms, 32 k-points): 39 min on 16 vCPUs (AMD EPYC).", "Together these used 11 vCPU-hours."]}}